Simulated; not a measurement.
{"formula": "Sr6HfO8", "space_group": "Fm-3m", "property": "large polarons", "method": {"name": "r²SCAN, by Fröhlich's model and Feynman's solution of it, from the band masses, the Born charges and the vibrations at Γ", "program": "dft", "known_error": "In our tests on six simple semiconductors and halides, the electrons' coupling lay within 20% of the value that follows from measurements in five (listed by Devreese, arXiv:cond-mat/0004497) and was half of it in CuCl (whose measured phonon we took from memory), and holes, edges of d or f bands and compounds of Pb, Bi or Po weren't tested."}, "notes": ["Spin–orbit coupling is left out. Where the edge is made of the p, d or f levels of Hf, it can change a mass severalfold, and the other values change with the mass.", "Masses are in electron masses, at the polar phonons' energy from each band edge, and α is the Fröhlich coupling. The model leaves out short-range forces, which can trap a carrier whatever its α.", "The remaining notes are on the crystal's structure and ground state.", "The gap in r²SCAN is typically 20 to 30% too narrow, by our tests."], "structure": {"cell": {"a": 10.133}, "sites": [["Sr", "24d", 0, 0.25, 0.25], ["Hf", "4a", 0, 0, 0], ["O", "8c", 0.25, 0.25, 0.25], ["O", "24e", 0.2098, 0, 0]], "relaxed_in": "r²SCAN", "starting_structure": "a calculated one, made by putting other elements into a structure from the Materials Project or the Crystallography Open Database and relaxing it with the learned potential PET-OMat"}, "values": {"electron_frohlich_coupling": 2.38, "electron_polaron_binding_meV": 150, "electron_polaron_mass_m_e": 0.81, "hole_frohlich_coupling": null, "hole_polaron_binding_meV": null, "hole_polaron_mass_m_e": null, "mean_longitudinal_polar_phonon_meV": 61}, "ground_state": {"method": "r²SCAN", "program": "dft", "energy_above_hull_meV_per_atom": 24, "magnetic_order": "none"}, "notes_on_the_results": {"notes": ["ε∞ is 3.36 and ε₀ is 13.4, and 1/ε∞ − 1/ε₀, as a mean over directions, is 0.223. The longitudinal polar modes that screen most lie at about 64 meV.", "Electrons, at Γ: the conductivity mass is 0.51, and α uses ⟨√m⟩² = 0.51. Summed over the polar modes, α is 2.38, and with a mean phonon of 61 meV the length √(ħ/2mω) is 11.1 Å. The polaron is bound by 150 meV, and its mass is 0.81.", "Holes, at Γ: the conductivity mass is 3.5, and α uses ⟨√m⟩² = 3.2, over 3 bands. Summed over the polar modes, α is 5.92, and with a mean phonon of 61 meV the length √(ħ/2mω) is 4.5 Å. The polaron is bound by 403 meV, and its mass is 26. The bands' mixing, which is left out, would make the polaron heavier. By direction and band, the masses run from about 0.62 to 9.0 or more, so one mass stands for them only roughly. The polaron's binding and mass are unsure, since so strongly coupled a carrier may well trap itself and hop, which a large polaron's model doesn't describe. None of these numbers for the holes counts as a value, since in r²SCAN another valley, or a flat stretch of the band, lies within 0.05 eV of their edge, and the model leaves that out."]}, "run_times": {"this_property": ["r²SCAN DFPT Γ-point phonons, permittivity and Born charges with their ground state (15 atoms, 4×4×4 k-mesh): 4.6 min on 16 vCPUs (Intel Xeon).", "r²SCAN single point with band energies, 3 runs (15 atoms, 4×4×4 k-mesh): from 4 s (bands at 3 k-points) to 12 s (bands at 49 k-points) on 4 vCPUs (AMD EPYC), summing to 21 s.", "Together these used 75 vCPU-minutes."]}}